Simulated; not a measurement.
{"formula": "TlAg2TcBr8", "space_group": "P-1", "property": "band gap", "method": {"name": "HSE06, without phonons or spin–orbit coupling", "program": "dft", "known_error": "In our one test on a magnet of a 4d or 5d metal HSE06's gap was about 2 eV wider than the measured one, and in 44 magnetic insulators of 3d metals it missed by 0.7 eV on average."}, "notes": ["Whether the gap is direct is judged in the zone of the magnetic cell, which is twice as large as the crystal's primitive cell and folds its bands.", "Spin–orbit coupling, which is left out, may narrow or close this gap.", "In our tests on 202 insulators with thallium, it took 0.15 eV off the gap in the median, and up to 1.0.", "HSE06 with spin–orbit coupling isn't set up here for magnets.", "The remaining notes are on the crystal's structure and ground state.", "Without a U, r²SCAN+rVV10 can turn an insulating oxide or halide with moments into a metal.", "r²SCAN+rVV10 can give a metal moments that are too large, or that the real one lacks, and can choose the wrong order."], "values": {"band_gap_eV": 0.39, "gap_type": "indirect", "least_direct_gap_eV": 0.66, "band_gap_with_spin_orbit_eV": null}, "structure": {"cell": {"a": 6.716, "b": 6.559, "c": 8.439, "alpha": 69.09, "beta": 88.74, "gamma": 78.62}, "sites": [["Tl", "1a", 0, 0, 0], ["Ag", "2i", 0.4749, 0.2616, 0.2069], ["Tc", "1b", 0, 0, 0.5], ["Br", "2i", 0.0593, 0.2813, 0.2148], ["Br", "2i", 0.134, 0.2178, 0.6492], ["Br", "2i", 0.3498, 0.7758, 0.5059], ["Br", "2i", 0.4074, 0.7355, 0.0905]], "relaxed_in": "r²SCAN+rVV10", "starting_structure": "a calculated one from the Alexandria database"}, "ground_state": {"method": "r²SCAN+rVV10", "program": "dft", "energy_above_hull_meV_per_atom": 47, "band_gap_eV": 0.0, "band_gap_with_spin_orbit_eV": 0.0, "magnetic_order": "antiferromagnetic"}, "run_times": {"this_property": ["HSE06 single point with band energies, 3 runs (24 atoms, 18 k-points, spin-polarised): from 69 s (bands at 6 k-points) to 81 s (bands at 7 k-points) on 32 vCPUs (Intel Xeon), summing to 3.8 min.", "PBEsol+U single point, 6 runs (24 atoms, 6 k-points, spin-polarised): 14 to 22 s each on 4 vCPUs (Intel Xeon), summing to 1.7 min.", "PBEsol+U search for the lowest filling of the orbitals (24 atoms, 6 k-points, spin-polarised, light settings): 16 s on 4 vCPUs (Intel Xeon).", "Together these used 2.1 vCPU-hours."]}}